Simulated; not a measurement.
{"formula": "C22H28Cl6O2Sn2", "space_group": "P-1", "property": "spin–orbit splittings at the band edges", "method": {"name": "r²SCAN with spin–orbit coupling", "program": "dft", "known_error": "In our tests on 11 semiconductors with no atom heavier than tellurium, r²SCAN's split-off energies were typically 5% under the measured ones (in Carrier and Wei, arXiv:cond-mat/0403409), while its gaps are usually too narrow, and its spin splittings have had only one test against measurement (Sakano et al., arXiv:1205.3005)."}, "notes": ["The bands, and so the gap, were made self-consistent with spin–orbit coupling, with no atom moved.", "The crystal has an inversion, which with time reversal keeps every level twofold, so no band's spins are split.", "Coordinates of k are in the reciprocal axes of the conventional cell.", "The remaining notes are on the crystal's structure and ground state.", "In a crystal of molecules, the gap in r²SCAN+rVV10 was typically 35 to 45% narrower than by G₀W₀ in our tests."], "values": {"r²SCAN_gap_without_the_coupling_eV": 2.98, "r²SCAN_gap_with_the_coupling_eV": 2.98, "valence_top_at": "zone-boundary point k = (0, 0.5, 0)", "conduction_bottom_at": "near k = (0.08, 0.25, −0.29)", "valence_spin_splitting_meV": 0, "valence_spin_splitting_coefficient_α_eV_Å": 0, "conduction_spin_splitting_meV": 0, "conduction_spin_splitting_coefficient_α_eV_Å": 0}, "structure": {"cell": {"a": 7.131, "b": 7.202, "c": 13.578, "alpha": 99.76, "beta": 91.9, "gamma": 105.97}, "sites": [["Sn", "2i", 0.2058, 0.0792, 0.1614], ["H", "2i", 0.0606, 0.4771, 0.7139], ["H", "2i", 0.0994, 0.2707, 0.365], ["H", "2i", 0.1717, 0.1906, 0.6507], ["H", "2i", 0.2712, 0.9752, 0.5959], ["H", "2i", 0.2657, 0.2962, 0.0211], ["H", "2i", 0.3405, 0.3885, 0.4198], ["H", "2i", 0.3223, 0.3262, 0.8207], ["H", "2i", 0.3789, 0.6903, 0.5324], ["H", "2i", 0.3476, 0.6904, 0.8638], ["H", "2i", 0.3607, 0.5735, 0.9644], ["H", "2i", 0.3862, 0.1113, -0.0027], ["H", "2i", 0.4164, 0.5405, 0.6925], ["H", "2i", 0.4305, 0.6198, 0.1364], ["H", "2i", 0.4863, 0.6648, 0.3205], ["C", "2i", 0.0096, 0.6213, 0.3551], ["C", "2i", 0.0358, 0.9151, 0.4798], ["C", "2i", 0.0528, 0.2162, 0.6086], ["C", "2i", 0.1638, 0.5829, 0.406], ["C", "2i", 0.1947, 0.8782, 0.5282], ["C", "2i", 0.223, 0.4011, 0.3697], ["C", "2i", 0.2567, 0.715, 0.492], ["C", "2i", 0.3667, 0.2297, 0.0543], ["C", "2i", 0.4408, 0.621, 0.9015], ["C", "2i", 0.4625, 0.441, 0.8309], ["C", "2i", 0.4836, 0.5257, 0.2724], ["O", "2i", 0.2868, 0.3963, 0.2691], ["Cl", "2i", 0.1124, 0.9129, 0.8007], ["Cl", "2i", 0.0938, 0.7426, 0.0747], ["Cl", "2i", 0.3959, 0.0158, 0.2901]], "relaxed_in": "r²SCAN+rVV10", "starting_structure": "a measured one from the Crystallography Open Database"}, "ground_state": {"method": "r²SCAN+rVV10", "program": "dft", "energy_above_hull_meV_per_atom": 128, "magnetic_order": "none"}, "notes_on_the_results": {"notes": ["Without the coupling, neither edge is a threefold level that lies clear of the other bands, so no split-off energy is given.", "The remaining notes are on the crystal's structure and ground state.", "Its volume ends 7% smaller than in the measured structure from which it began. The calculation leaves out thermal and zero-point expansion."]}, "run_times": {"this_property": ["r²SCAN single point, 2 runs (60 atoms): 11 s (18 k-points) and 32 s (72 k-points) on 16 vCPUs (Intel Xeon).", "r²SCAN single point with band energies, 3 runs (60 atoms, 18 k-points): from 12 s (bands at 30 k-points) to 16 s (bands at 73 k-points) on 16 vCPUs, summing to 41 s.", "r²SCAN+SOC single point with band energies (60 atoms, 18 k-points, with a search for the band edges over many further k-points): 68 s on 16 vCPUs (Intel Xeon).", "Together these used 41 vCPU-minutes."]}}